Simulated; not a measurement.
{"formula": "RbEr2Cu3S5", "space_group": "Cmcm", "property": "band gap under pressure", "method": {"name": "r²SCAN, from cells of slightly less and more volume with the shape and atoms relaxed, at 0 K", "program": "our DFT code", "known_error": "In our tests of r²SCAN on nine mostly stiff crystals without moments, the gap's dE/d ln V was on average 1.0 eV from the measured one and its dE/dP 7 meV per GPa, though a soft crystal's error per GPa can be many times that; none of those tests used our PAW files with 4f in the core."}, "notes": ["With 4f held in the core, the band edges are those of the other electrons, and the real crystal may have a 4f level between them.", "The remaining notes are on the crystal's structure and ground state.", "Er is calculated as trivalent, with its 4f electrons held in the core, so their moment and levels are left out. Its PAW file is pslibrary's, regenerated with an added f projector that was set by agreement with VASP.", "r²SCAN puts Cu's and Ag's filled d levels too high, so such a compound's gap is typically 0.6 to 1.1 eV too narrow, and can close."], "caution": "Some of these results are doubtful; see the notes after them.", "structure": {"cell": {"a": 3.912, "b": 13.828, "c": 16.381}, "sites": [["Rb", "4c", 0, 0.0653, 0.25], ["Er", "8f", 0, 0.1929, 0.5933], ["Cu", "4c", 0, 0.3465, 0.25], ["Cu", "8f", 0, 0.4176, 0.5371], ["S", "4c", 0, 0.762, 0.25], ["S", "8f", 0, 0.1676, 0.0687], ["S", "8f", 0, 0.4376, 0.1138]], "relaxed_in": "r²SCAN", "starting_structure": "a measured one from the Crystallography Open Database"}, "values": {"gap_slope_with_pressure_meV_per_GPa": -32.8, "gap_slope_with_log_volume_eV": 2.02, "least_direct_gap_slope_with_log_volume_eV": -0.02, "hydrostatic_bulk_modulus_GPa": 61.7}, "ground_state": {"method": "r²SCAN", "program": "our DFT code", "energy_above_hull_meV_per_atom": 0, "band_gap_eV": 1.73, "magnetic_order_without_4f_moments": "none"}, "notes_on_the_results": {"notes": ["With 2% less and more volume (steps of 0.02 in ln V), and the shape and atoms relaxed, the pressure changes by +1.30 and −1.16 GPa, which is a bulk modulus of 61.7 GPa. Each 1% of volume changes a by 0.28%, b by 0.33% and c by 0.39%.", "The r²SCAN gap changes by −40 meV when squeezed and by +41 meV when stretched, so dE/d ln V is 2.02 eV and dE/dP is −32.8 meV per GPa.", "The least direct gap changes by +1 meV when squeezed and by 0 meV when stretched, so its dE/d ln V is −0.02 eV and its dE/dP is 0.4 meV per GPa.", "A slope of under 1 eV in the volume is within the method's error, so even its sign is unsure."]}, "run_times": {"this_property": ["Our DFT code, r²SCAN relaxation in a fixed cell, 6 runs (22 atoms, 96 k-points): from 22 s (2 steps) to 46 s (5 steps) on 16 vCPUs (AMD EPYC), summing to 3.6 min.", "Our DFT code, r²SCAN single point with band energies, 3 runs (22 atoms, 24 k-points, bands at 32 k-points): 8 to 13 s each on 16 vCPUs, summing to 33 s.", "Together these used 66 vCPU-minutes."]}}